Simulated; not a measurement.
{"formula": "TeO2", "space_group": "P4_12_12", "property": "infrared spectrum", "method": {"name": "r²SCAN, from the harmonic vibrations at Γ and the Born charges", "program": "dft", "known_error": "In our tests of r²SCAN on 200 measured infrared and Raman lines of 41 crystals, half of the frequencies were within 1.6% and nine in ten within 7%, soft ones worst, but no intensity was compared with a measurement."}, "notes": ["By symmetry, the optical modes are 4A1 + 5B1 + 4B2, seen in Raman spectra alone; 4A2, seen in infrared spectra alone; and 8E, seen in both Raman and infrared spectra.", "The lines are at their harmonic, transverse frequencies. Stability away from Γ wasn't calculated. Only some are described one by one, mostly the strongest. Intensities are areas, averaged over directions and for a mole of the formula as it's written. A relative one has the largest as 100, and is null where symmetry forbids the line. Brackets give the direction of the field that is absorbed. Only the main shares of the kinetic energy are given. A line with no motion named may still stretch bonds.", "The values leave out spin–orbit coupling.", "The remaining notes are on the crystal's structure and ground state.", "The gap in r²SCAN is typically 20 to 30% too narrow, by our tests."], "caution": "Some of these results are doubtful; see the notes after them.", "values": {"infrared_active_lines": 12, "strongest_line_cm-1": 584, "its_intensity_km_per_mol": 939, "total_intensity_km_per_mol": 3579, "highest_polar_longitudinal_frequency_cm-1": 800, "lines": [{"frequency_cm-1": 57, "symmetry": "B1", "relative_intensity": null, "raman_active": true, "kinetic_energy": "Te 53%, O 47%"}, {"frequency_cm-1": 173, "symmetry": "E (⊥ c)", "relative_intensity": 36, "raman_active": true, "kinetic_energy": "Te 62%, O 38%"}, {"frequency_cm-1": 212, "symmetry": "E (⊥ c)", "relative_intensity": 18, "raman_active": true, "kinetic_energy": "Te 72%, O 28%"}, {"frequency_cm-1": 261, "symmetry": "A2 (∥ c)", "relative_intensity": 10, "raman_active": false, "kinetic_energy": "O 80%, Te 20%", "motion": "stretches Te–O"}, {"frequency_cm-1": 295, "symmetry": "E (⊥ c)", "relative_intensity": 58, "raman_active": true, "kinetic_energy": "O 88%"}, {"frequency_cm-1": 315, "symmetry": "A2 (∥ c)", "relative_intensity": 32, "raman_active": false, "kinetic_energy": "O 90%"}, {"frequency_cm-1": 584, "symmetry": "A2 (∥ c)", "relative_intensity": 100, "raman_active": false, "kinetic_energy": "O 88%", "motion": "stretches Te–O"}, {"frequency_cm-1": 634, "symmetry": "E (⊥ c)", "relative_intensity": 89, "raman_active": true, "kinetic_energy": "O 91%", "motion": "stretches Te–O"}, {"frequency_cm-1": 761, "symmetry": "E (⊥ c)", "relative_intensity": 20, "raman_active": true, "kinetic_energy": "O 92%", "motion": "stretches Te–O"}, {"frequency_cm-1": 779, "symmetry": "B2", "relative_intensity": null, "raman_active": true, "kinetic_energy": "O 95%", "motion": "stretches Te–O"}], "all_absorbing_lines_cm-1": [80, 116, 173, 212, 261, 295, 315, 327, 332, 584, 634, 761], "their_relative_intensities": [7, 3, 36, 18, 10, 58, 32, 9, 1, 100, 89, 20]}, "structure": {"cell": {"a": 4.845, "c": 7.7}, "sites": [["Te", "4a", 0.0299, 0.0299, 0], ["O", "8b", 0.1392, 0.2618, 0.1841]], "relaxed_in": "r²SCAN", "starting_structure": "a measured one from the Crystallography Open Database"}, "measured": ["The measured highest Raman-active phonon that isn't an LO mode is 786 cm⁻¹, at 85 K, by Raman scattering, on a single crystal (quoted by Ceriotti et al., arXiv:0803.4056, 2008).", "A measured frequency includes anharmonicity, which a harmonic one leaves out, and a mode that the measurement doesn't see can lie higher."], "ground_state": {"method": "r²SCAN", "program": "dft", "energy_above_hull_meV_per_atom": 0, "magnetic_order": "none"}, "notes_on_the_results": {"notes": ["The measured lines, matched by symmetry and order, are as quoted by Ceriotti et al. (arXiv:0803.4056; at 85 K).", "The second strongest line, at 634 cm⁻¹, is 89% as strong as the strongest, so a small error could make them change places.", "The Born charges, as means over directions and each element's atoms, are 4.84 for Te and −2.42 for O."]}, "run_times": {"this_property": ["r²SCAN DFPT Γ-point phonons, permittivity and Born charges with their ground state (12 atoms, 75 k-points, 144-point k-mesh for the field's response in a reduced basis): 4.7 min on 16 vCPUs (Intel Xeon)."]}}